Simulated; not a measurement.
{"material": "amorphous Si₅₈Al₄₂ oxynitride with 55% N", "nominal_atomic_percent": {"Al": 17.47, "N": 32.12, "O": 26.28, "Si": 24.13}, "how_its_cells_were_made": "The learned potential PET-MAD-S 1.6 cooled 6 melts of about 99 atoms (starting temperature 3800 to 4400 K) at 83 to 97 K/ps, with its pressure corrected to DFT's, to 45% of their starting temperature, and then to 300 K in a few ps. VASP, in r²SCAN+rVV10 without spin, then relaxed each glass's atoms and volume at 0 K. Springs kept the hot anions from pairing. So fast a quench leaves more disorder than a real glass has, and the composition may really crystallise or unmix.", "cell": "Number 1 of 6. One cell's values scatter about the glass's.", "atoms_in_the_cell": {"Al": 17, "N": 31, "O": 25, "Si": 23}, "structure": {"method": "A learned potential's quench, last relaxed in r²SCAN+rVV10 by our DFT code.", "cubic_cell_side_angstrom": 10.365, "positions_angstrom": {"Al": [[8.09, 5.67, 5.85], [2.42, 4.11, 7.02], [5.58, 4.13, 6.78], [2.75, 2.4, 2.97], [9.03, 8.73, 10.21], [3.85, 10.24, 5.16], [7.54, 6.28, 8.67], [8.12, 2.49, 5.91], [5.71, 1.49, 3.52], [4.05, 7.2, 1.99], [2.09, 5.02, 9.56], [1.02, 8.88, 5.58], [6.61, 1.66, 8.9], [4.8, 4.25, 9.29], [6.86, 0.38, 0.79], [3.85, 9.55, 8.45], [3.84, 10.35, 2.2]], "N": [[8.28, 4.36, 1.44], [9.76, 5.17, 6.32], [7.49, 7.63, 9.91], [4.9, 8.04, 8.7], [7.14, 3.99, 5.78], [5.34, 2.73, 8.06], [3.88, 1.16, 3.86], [3.05, 8.8, 1.61], [5.75, 0.08, 2.24], [8.87, 9.42, 8.53], [6.25, 3.17, 2.92], [6.24, 10.3, 9.47], [9.0, 5.26, 9.1], [3.64, 6.57, 3.74], [9.89, 2.64, 5.38], [4.72, 4.36, 5.04], [2.84, 6.3, 0.67], [0.56, 8.19, 10.18], [5.04, 8.96, 4.43], [3.46, 5.23, 8.2], [3.55, 0.88, 9.13], [5.95, 5.44, 8.12], [0.71, 4.71, 0.6], [7.89, 7.12, 6.94], [8.51, 10.07, 0.97], [7.74, 9.08, 3.57], [1.9, 4.6, 5.32], [2.75, 4.24, 2.75], [8.73, 9.93, 6.15], [0.98, 3.85, 8.26], [9.2, 0.72, 3.65]], "O": [[4.43, 6.96, 6.31], [3.01, 2.5, 6.83], [2.39, 8.67, 8.18], [6.95, 1.22, 4.94], [6.84, 2.16, 0.34], [1.13, 1.99, 3.27], [9.03, 6.81, 2.46], [3.25, 3.47, 10.01], [9.37, 2.83, 9.84], [1.0, 0.21, 5.24], [2.77, 8.74, 5.36], [1.26, 1.79, 10.16], [5.73, 7.68, 2.09], [0.04, 8.99, 2.47], [7.38, 5.5, 3.9], [3.25, 1.52, 1.43], [5.7, 4.43, 0.43], [0.21, 8.26, 7.11], [9.95, 4.78, 3.68], [7.91, 1.67, 7.6], [0.16, 7.65, 4.67], [4.3, 0.21, 6.87], [0.05, 1.24, 7.93], [1.2, 6.8, 2.32], [1.05, 6.29, 8.4]], "Si": [[8.06, 10.33, 4.67], [3.23, 4.96, 4.26], [6.11, 8.9, 3.08], [0.21, 4.24, 5.15], [1.85, 7.83, 0.93], [9.05, 0.44, 7.63], [1.05, 7.94, 8.56], [6.73, 3.56, 1.29], [10.22, 5.15, 7.93], [9.01, 9.86, 2.51], [6.32, 8.64, 9.36], [1.84, 5.25, 1.72], [0.21, 1.38, 4.41], [10.32, 7.52, 3.12], [4.62, 6.53, 7.87], [6.24, 4.23, 4.27], [2.86, 1.89, 10.25], [8.66, 5.28, 2.81], [0.34, 2.41, 9.01], [9.46, 4.35, 0.14], [8.83, 8.47, 7.1], [4.03, 7.68, 4.93], [4.02, 1.66, 7.7]]}}, "density": {"method": "The volume that VASP's r²SCAN+rVV10 gave after the learned potential's quench.", "known_error": "It was 4% from the measured density (root mean square) in 45 oxide glasses and dense films.", "g_per_cm3": 2.89}, "thermal_conductivity": {"method": "Calculated by the harmonic theory of Allen and Feldman, in r²SCAN+rVV10 without spin, by our plane-wave PAW DFT code. That relaxed the cell's atoms again at its volume, to 0.003 eV/Å, and found its force constants by perturbation theory, at 500 eV and Γ. They were interpolated to 4×4×4 wavevectors, with the long-ranged forces of the Born charges. A mode's diffusivity sums its couplings to the others by the heat flux, and we gave that sum's delta function a Gaussian's standard deviation of 1.7 meV, which is four spacings of the lower half of the modes. The modes have Bose–Einstein statistics, and the structure is frozen at every temperature. Anharmonicity, the long free paths of sound waves, any electrons' heat and a film's interfaces are left out.", "known_error": "It usually reads low, and it failed its check on films. For about 55 bulk oxide glasses at room temperature, it gave a median 0.8 of the measured value, and 0.65 to 1.1 for eight in ten. About a quarter of those were measured as diffusivities, which we multiplied by our own heat capacities. For 19 oxide and nitride films the median was 0.8 too, but that range was 0.5 to 1.6, and it predicted the changes between one laboratory's films no better than assuming none. In–Zn and In–Ga–Zn oxides read 0.45 to 0.75, and no oxide of Hf or Zr could be checked. Other temperatures are nearly unchecked, and the cold values can be much lower still, as Si₃N₄'s was at 100 K.", "cautions": ["Some of these results are doubtful; see the notes after them."], "at_300_k_w_per_m_k": 1.26, "along_x_y_and_z_at_300_k_w_per_m_k": [1.23, 1.31, 1.25], "by_temperature_w_per_m_k": {"100 K": 0.495, "150 K": 0.776, "200 K": 0.988, "250 K": 1.14, "300 K": 1.26, "400 K": 1.42, "500 K": 1.51, "600 K": 1.57}, "notes_on_the_results": {"cautions": ["In this cell, halving or doubling the Gaussian changes the value at 100 K by 15%."]}}, "dielectric_response": {"method": "Perturbation theory in r²SCAN+rVV10 by our DFT code, on a shifted 2×2×2 mesh, with the ions' part from the harmonic modes at Γ. One soft mode can dominate that part in a cell.", "known_error": "These weren't themselves checked against measurements. In 356 oxide cells both constants were a median 2% above those of a method in VASP, whose static constant erred by about 25% against measured oxides. That one was 1.6 to 1.8 times too high for five of nine films with much La or Zr, and only 0.4 to 0.6 of the four highest measured constants, those of Nb₂O₅, SrTa₂O₆, LaLuO₃ and a bismuth borate.", "electronic_dielectric_constant": 3.37, "static_dielectric_constant": 7.12, "mean_born_charges_e": {"Al": 2.74, "N": -2.27, "O": -1.94, "Si": 3.14}}, "run_times": ["r²SCAN+rVV10 relaxation, perturbation theory with a field and Allen–Feldman sums in our DFT code (96 atoms): 308 s on 16 vCPUs (AMD EPYC)."]}